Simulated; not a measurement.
{"formula": "CsCa(N3)3·H2O", "space_group": "P-1", "property": "point defect", "of": {"defect": "Cl on O's site"}, "method": {"name": "r²SCAN supercell at one k-point, searched from several starting structures in PBEsol, relaxed in VASP, given its energies by single points in our DFT code, corrected for its size, and set against HSE06's band edges", "program": "VASP 6.6.1 for the supercells' structures, with our DFT code for their energies, our DFT code for the band edges and the permittivity, and pydefect 0.10.1 for the correction", "known_error": "Twenty donors' levels were 0.15 eV from measured ones on average, but the seven deeper than 0.1 eV were 0.4 off and the worst 1.4; formation energies were 0.5 eV off for Schottky and Frenkel pairs, nearly all in halides, and a like calculation of neutral oxygen vacancies was 0.8 eV off. All those tests but the oxygen vacancies' had VASP's energies for the supercells, and not our DFT code's. The cells weren't relaxed again in our DFT code, which would usually change the energies only slightly."}, "notes": ["Charges from +1 to −1 were calculated, in a supercell of 84 atoms whose images lie 10.4 Å apart. There, at one mean-value k-point, away from Γ, VASP relaxed ten defect structures with PBEsol, and then, with r²SCAN, the best at each charge that the defect held. A relaxation stops, often at its first step in the second functional, once it is predicted to gain under 4 meV more in the first or 8 meV in the second, and that gain is counted. One that runs out of steps may have up to 50 meV left. The size correction (after Kumagai and Oba) uses a static permittivity of 4.9 to 8.2 by axis.", "The remaining notes are on the crystal's structure and ground state.", "r²SCAN makes azides too stable beside N₂. So an azide can seem stable though the real one would release energy by giving off N₂.", "The gap in r²SCAN is typically 20 to 30% too narrow, by our tests."], "caution": "Some of these results are doubtful; see the notes after them.", "values": {"host_band_gap_eV": 5.41, "stable_charges": [1, -1], "transition_levels": [{"charges": "+1/-1", "above_valence_band_eV": 2.22, "below_conduction_band_eV": 3.19}], "formation_energy_with_fermi_level_at_valence_band_top_eV": {"+1": 0.41, "-1": 4.85}, "formation_energy_with_fermi_level_in_mid_gap_eV": 2.15, "growth_for_these_energies": {"chemical_potentials_from_elements_at_0_K_eV": {"Cl": -3.73, "O": -3.5}, "in_equilibrium_with": ["the phases into which the crystal would decompose, in its place", "solid CaO from the Materials Project", "solid CsN₃ from the Materials Project", "solid Cs(NH₃)NH₂ from the Materials Project", "solid CsCl from the Materials Project", "solid CsCa(NH₂)₃ (structure by analogy)"]}}, "structure": {"cell": {"a": 6.835, "b": 7.569, "c": 8.793, "alpha": 71.24, "beta": 82.72, "gamma": 80.39}, "sites": [["Cs", "2i", 0.2424, 0.1806, 0.0956], ["Ca", "2i", 0.3097, 0.1871, 0.6], ["O", "2i", 0.1075, 0.4019, 0.7208], ["N", "2i", 0.0408, 0.8172, 0.4472], ["N", "2i", 0.1852, 0.8664, 0.4661], ["N", "2i", 0.2297, 0.6192, 0.893], ["N", "2i", 0.2559, 0.7743, 0.8705], ["N", "2i", 0.2799, 0.9313, 0.8504], ["N", "2i", 0.3077, 0.436, 0.3387], ["N", "2i", 0.3326, 0.9187, 0.4826], ["N", "2i", 0.3905, 0.5704, 0.2908], ["N", "2i", 0.4709, 0.7044, 0.2421], ["H", "2i", 0.026, 0.5419, 0.3113], ["H", "2i", 0.1565, 0.4909, 0.7612]], "relaxed_in": "r²SCAN", "starting_structure": "a measured one from the Crystallography Open Database"}, "ground_state": {"method": "r²SCAN", "program": "our DFT code", "energy_above_hull_meV_per_atom": 206, "magnetic_order": "none"}, "notes_on_the_results": {"notes": ["Aligned by the mean electrostatic potential, HSE06's valence-band top lies 0.48 eV below r²SCAN's, and its conduction-band bottom 0.39 eV above r²SCAN's, whose gap is 4.53 eV with the supercell's settings. Unless it is said below, a deep level stays put while those edges move, so its depth changes by that edge's shift.", "The formation energies and levels are from single points in our DFT code with r²SCAN, at the same k-point, on the structures that VASP relaxed: the perfect cell's and the defect's at charges of +1, 0 and −1, and also as the trapped hole distorts it. The elements' energies are our DFT code's too, as the chemical potentials are. The structures, the spins, the orbitals that decide which states count and the relaxation that follows a capture are VASP's. So are r²SCAN's own gap and band edges above.", "The level (+1/−1) takes more than one electron at once (negative U), and there the charge 0 lies 0.44 eV higher with its hole self-trapped (and its self-interaction taken out).", "At a charge of +1, it has 2 H at 1.84 to 1.90 Å, where O had 2 H at 0.98 Å, and lies 0.4 Å off the site, and one H atom has moved 1.3 Å away from the defect's site. At a charge of −1, it has 1 Ca at 2.64 Å, 1 H at 2.86 Å and 3 N at 3.12 to 3.20 Å, where O had 2 H at 0.98 Å, 1 Ca at 2.38 Å and 1 N at 2.91 Å (of which 1 H is now 3.23 Å away), and lies 1.7 Å off the site, and one H atom has moved 1.3 Å off its site.", "By these energies the crystal can't form from H₂, N₂ and O₂ at 1000 K and 1 bar (−0.71 eV for H, −1.03 eV for N and −1.10 eV for O), so, of the growths that its competing phases allow, the one that needs the least of those gases is taken, whether or not it is the best. These energies put the crystal 198 meV per atom above its competing phases of other formulas, so it is taken as level with them, which narrows the chemical potentials' range or fixes them.", "The following capture's numbers are only for information, and aren't settled, since one of its two states is never stable. At a charge of 0 the defect can capture an electron from the conduction-band bottom, which frees 3.62 eV. The atoms then move, by 6.7 amu^½ Å in mass-weighted distance, and give 1.22 eV to phonons, so the emission peaks at 2.41 eV. Of that relaxation, 0.34 eV is the correction for the cell's size, mostly for the ions' polarisation beyond it. The motion and its forces are only those within the cell. By the forces that set off that motion, the phonons' mean energy is 70 meV, and so the Huang–Rhys factor is 17. That makes the band 0.69 eV wide at half its height in the cold, and 0.73 eV at 300 K. The two states' parabolas cross 1.2 eV up, which is the classical barrier to capture without light. Any error in HSE06's gap passes into these energies. This capture is at the level (0/−1), 1.78 eV above the valence-band top and 3.62 eV below the conduction-band bottom. That isn't among the levels above, since the state at a charge of 0 misses being stable by 0.44 eV where it comes nearest. In that state the hole traps itself. 37% of its orbital is on one Cl, with 59% in all on two N nearby. The Cl's bond to Ca, of 2.64 Å, lengthens by 0.07 Å, and its 2 bonds to Cs, of 3.24 to 3.36 Å, change by between −0.02 and +0.08 Å. The Cl moves 0.60 Å relative to those neighbours. Of the atoms that hold it, one Cl and one N close from 3.20 to 2.50 Å.", "With the Fermi level at the valence-band top, the formation energy is 3.07 eV at a charge of 0. By these runs that charge is never stable.", "With the Fermi level less than 0.56 eV below the conduction-band bottom its energy is below zero, so it would form until it had pushed the Fermi level back. No growth is in equilibrium with so unstable a crystal. Its own atoms' chemical potentials are on average 0.20 eV higher than those that are used, and one element's may be many times that, which would shift the formation energies, but not the levels. The supercell's shape and volume were held, and the strain around this Cl reaches its images, so the formation energies may be too high or too low.", "Only the nearest neighbours are listed, so longer bonds may be left out. HSE06 often makes so wide a gap too narrow, by a few tenths of an eV or, in the widest, by over 2 eV, so levels may lie further from one edge or both than is given, and one just inside the true gap may be missed. The edges' error also passes into the formation energies of charged states, and of those with a shallow or localised carrier."]}, "run_times": {"this_property": ["Our DFT code, r²SCAN single point (28 atoms, 24 k-points): 19 s on 4 vCPUs (AMD EPYC).", "Our DFT code, HSE06 single point with band energies (28 atoms, 18 k-points, bands at 2 k-points): 2.5 min on 16 vCPUs (AMD EPYC).", "Our DFT code, r²SCAN single point with band energies (28 atoms, 48 k-points, bands at 4 k-points): 9 s on 16 vCPUs (AMD EPYC).", "Our DFT code, r²SCAN DFPT Γ-point phonons, permittivity and Born charges with their ground state (28 atoms, 24 k-points, further k-points of its own for the field's response): 71 s on 16 vCPUs (AMD EPYC).", "pydefect, finite-size charge corrections, 24 runs: 2 to 7 s each on 4 vCPUs, summing to 88 s.", "Our DFT code, r²SCAN single point, 5 runs (84 atoms, 1 k-point): from 52 s (charged cell) to 2.0 min (spin-polarised) on 4 vCPUs (Intel Xeon), summing to 6.1 min.", "Our DFT code, r²SCAN single point with band energies (28 atoms, 48 k-points, bands at 13 k-points): 87 s on 4 vCPUs (Intel Xeon).", "Its runs, timed or not, include those on the perfect crystal, and any on an element, but not those behind its hull of competing phases."]}}